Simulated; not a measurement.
{"formula": "Y3Au2Al9", "space_group": "Immm", "property": "Bader charges", "method": {"name": "r²SCAN, with Bader's analysis of the density", "program": "our DFT code", "known_error": "In our tests on over 100 crystals, our DFT code's and VASP's mean charges of an element differed by 0.01 e in the median, and by about 0.3 e at most, in perchlorates, where our DFT code's match a calculation with all the electrons."}, "notes": ["Sites are numbered by element in the order of the structure's list, and are given only where an element's atoms differ by 0.05 e or more.", "A Bader charge is not an oxidation state: in a salt it's usually smaller, and in an alloy it also counts how the atoms share the space.", "Our own script averages the atoms' charges, and gives any maximum of the density on a bond between two like atoms of a non-metal or metalloid to those atoms.", "Electrons between the atoms, as in an electride, count as an atom's unless the density has a maximum there.", "The values leave out spin–orbit coupling."], "structure": {"cell": {"a": 4.277, "b": 10.17, "c": 12.289}, "sites": [["Y", "2a", 0, 0, 0], ["Y", "4i", 0, 0, 0.3119], ["Au", "4h", 0, 0.2124, 0.5], ["Al", "2d", 0.5, 0, 0.5], ["Al", "8l", 0, 0.279, 0.132], ["Al", "8l", 0, 0.3731, 0.3381]], "relaxed_in": "r²SCAN", "starting_structure": "a calculated one from the Alexandria database"}, "values": {"mean_charges_e": {"Y": 1.54, "Au": -3.09, "Al": 0.17}, "charges_of_unlike_sites_e": {"Al1": 0.04, "Al2": 0.47, "Al3": -0.09}, "mean_basin_volumes_Å3": {"Y": 16.3, "Au": 32.7, "Al": 17.0}}, "ground_state": {"method": "r²SCAN", "program": "our DFT code", "energy_above_hull_meV_per_atom": 36, "magnetic_order": "none"}, "run_times": {"this_property": ["Our DFT code, r²SCAN single point with Bader charges (14 atoms, 375 k-points): 32 s on 16 vCPUs (AMD EPYC)."]}}